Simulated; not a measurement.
{"formula": "BeZnSi2P4", "space_group": "I-4", "property": "point defect", "of": {"defect": "As on Si's site", "site": ["Si", "2d", 0, 0.5, 0.75]}, "method": {"name": "r²SCAN supercell at one k-point, searched from several starting structures in PBEsol, corrected for its size, and set against HSE06's band edges", "program": "VASP 6.6.1, with our DFT code for the band edges and the permittivity, and pydefect 0.10.1 for the correction", "known_error": "Twenty donors' levels were 0.15 eV from measured ones on average, but the seven deeper than 0.1 eV were 0.4 off and the worst 1.4; formation energies were 0.5 eV off for Schottky and Frenkel pairs, nearly all in halides, and a like calculation of neutral oxygen vacancies was 0.8 eV off."}, "notes": ["Only the nearest neighbours are listed, so longer bonds may be left out.", "The remaining notes are on the crystal's structure and ground state.", "The gap in r²SCAN is typically 20 to 30% too narrow, by our tests."], "values": {"host_band_gap_eV": 1.97, "stable_charges": [1, 0], "transition_levels": [{"charges": "+1/0", "above_valence_band_eV": 1.57, "below_conduction_band_eV": 0.4}], "formation_energy_with_fermi_level_at_valence_band_top_eV": {"+1": -0.05, "0": 1.52, "-1": 3.5}, "formation_energy_with_fermi_level_in_mid_gap_eV": 0.93, "growth_for_these_energies": {"favours_the_defect": "most", "chemical_potentials_from_elements_at_0_K_eV": {"As": 0.0, "Si": -0.61}, "in_equilibrium_with": ["the phases into which the crystal would decompose, in its place", "elemental As", "solid BeSiP₂ from the Materials Project", "solid BeP₂ from the Materials Project"]}, "unpaired_electrons": {"+1": 0, "0": 1}, "capture_of_a_carrier": {"charge_before": 0, "captures": "hole", "zero_phonon_line_eV": 1.57, "relaxation_energy_eV": 0.18, "mean_phonon_energy_meV": 41, "huang_rhys_factor": 4.3, "classical_barrier_to_nonradiative_capture_eV": 2.75, "emission_peak_if_radiative_eV": 1.4, "emission_width_at_300_K_eV": 0.25}}, "structure": {"cell": {"a": 5.242, "c": 10.356}, "sites": [["Be", "2a", 0, 0, 0], ["Zn", "2c", 0, 0.5, 0.25], ["Si", "2b", 0, 0, 0.5], ["Si", "2d", 0, 0.5, 0.75], ["P", "8g", 0.2372, 0.2519, 0.8803]], "relaxed_in": "r²SCAN", "starting_structure": "a calculated one from the Open Quantum Materials Database"}, "ground_state": {"method": "r²SCAN", "program": "our DFT code", "energy_above_hull_meV_per_atom": 10, "magnetic_order": "none"}, "notes_on_the_results": {"notes": ["Charges from +1 to −1 were calculated, in a supercell of 48 atoms whose images lie 9.8 Å apart. There, at one mean-value k-point, away from Γ, VASP relaxed ten defect structures with PBEsol, and then, with r²SCAN, the best at each charge that the defect held. A relaxation stops, often at its first step in the second functional, once it is predicted to gain under 4 meV more in the first or 8 meV in the second, and that gain is counted. One that runs out of steps may have up to 50 meV left. The size correction (after Kumagai and Oba) uses a static permittivity of 10.5 to 10.8 by axis. Of two sites it is on the one that is lowest at a charge of +1, by 0.09 eV in PBEsol. Its other charges were started only there, and on another site its levels may differ.", "Aligned by the mean electrostatic potential, HSE06's valence-band top lies 0.33 eV below r²SCAN's, and its conduction-band bottom 0.07 eV above r²SCAN's, whose gap is 1.58 eV with the supercell's settings. Unless it is said below, a deep level stays put while those edges move, so its depth changes by that edge's shift.", "No negative state was found to be stable in the gap (though the crossing (0/−1) lies only 0.01 eV inside the conduction band).", "At a charge of +1, it has 4 P at 2.32 Å, where Si had 4 P at 2.25 Å. At a charge of 0, with one unpaired electron and 76% of the atoms' spin on four P and one As, it has 4 P at 2.37 to 2.40 Å, where Si had 4 P at 2.25 Å.", "These energies put the crystal 10 meV per atom above its competing phases of other formulas, which is within the functional's error, so it is taken as level with them, which narrows the chemical potentials' range or fixes them.", "At a charge of 0 the defect can capture a hole from the valence-band top, which frees 1.57 eV. The atoms then move, by 1.3 amu^½ Å in mass-weighted distance, and give 0.18 eV to phonons, so the emission peaks at 1.40 eV. Of that relaxation, 0.02 eV is the correction for the cell's size, mostly for the ions' polarisation beyond it. The motion and its forces are only those within the cell. By the forces that set off that motion, the phonons' mean energy is 41 meV, and so the Huang–Rhys factor is 4.3. That makes the band 0.20 eV wide at half its height in the cold, and 0.25 eV at 300 K. The two states' parabolas cross 2.7 eV up, which is the classical barrier to capture without light. Any error in HSE06's gap passes into these energies. Stiff modes rule the phonons' mean energy, so the Huang–Rhys factor is a lower bound. In our tests in GaN, this method's emission peaks were 0.15 to 0.9 eV too low.", "With the Fermi level less than 0.05 eV above the valence-band top its energy is below zero, so it would form until it had pushed the Fermi level back."]}, "run_times": {"this_property": ["Our DFT code, r²SCAN single point (8 atoms, 75 k-points): 6 s on 4 vCPUs (AMD EPYC).", "Our DFT code, HSE06 single point with band energies (8 atoms, 75 k-points, bands at 4 k-points): 61 s on 16 vCPUs (AMD EPYC).", "Our DFT code, r²SCAN single point with band energies (8 atoms, 128 k-points, bands at 4 k-points): 9 s on 4 vCPUs (AMD EPYC).", "Our DFT code, r²SCAN DFPT Γ-point phonons, permittivity and Born charges with their ground state (8 atoms, 5×5×5 k-mesh, further k-points of its own for the field's response): 15 s on 16 vCPUs (AMD EPYC).", "pydefect, finite-size charge corrections, 11 runs: 2 to 3 s each on 4 vCPUs (AMD EPYC), summing to 28 s.", "Its runs, timed or not, include those on the perfect crystal, and any on an element, but not those behind its hull of competing phases."]}}